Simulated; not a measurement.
{"formula": "Pd5Pt4Ag", "space_group": "P4/mmm", "property": "electric field gradients and quadrupole couplings", "method": {"name": "r²SCAN", "program": "dft", "known_error": "In our tests on 74 crystals, none a known magnet or with a U, 83 quadrupole couplings lay typically 10% from the measured ones, but small ones can be far off, and in four salts with nearly degenerate d orbitals Fe's Mössbauer splittings were mostly 1.6 to 3 times too large."}, "notes": ["Spin–orbit coupling is left out, which can move the gradients at and beside Pt. In our tests it moved some heavy elements' by next to nothing, and Bi's in Bi₂Se₃ by over half.", "The gradients are those of the magnetic state, whose order, uneven filling of the orbitals or slight distortion can give a site a gradient or an asymmetry that the structure's symmetry forbids."], "caution": "Some of these results are doubtful; see the notes after them.", "structure": {"cell": {"a": 2.773, "c": 19.843}, "sites": [["Pd", "1a", 0, 0, 0], ["Pd", "2g", 0, 0, 0.1979], ["Pd", "2g", 0, 0, 0.3957], ["Pt", "2h", 0.5, 0.5, 0.0992], ["Pt", "2h", 0.5, 0.5, 0.2965], ["Ag", "1d", 0.5, 0.5, 0.5]], "relaxed_in": "r²SCAN", "starting_structure": "a calculated one from the Alexandria database"}, "values": {"sites": null}, "ground_state": {"method": "r²SCAN", "program": "dft", "energy_above_hull_meV_per_atom": 16, "magnetic_order": "ferromagnetic", "kind_of_order_is_decided_in_this_method": false}, "notes_on_the_results": {"notes": ["The gradients are for atoms at rest. Vzz is the tensor's principal value of largest size, in 10²¹ V/m², and η its asymmetry. A site's number counts its element's sites in the structure's order. None is given as a value, since a gradient at Pt didn't settle.", "The gradient at Pt1 didn't settle, since its Vzz of about +0.36 changes by 0.13 on a coarser mesh of k-points.", "At Pt2, Vzz = −0.016 along c and η = 0. A coarser mesh of k-points changes it by 245%.", "By Löwdin's projections, Pt2's d orbitals hold 8.96 electrons, and dxy + dx²−y² − (dxz + dyz)/2 − dz² is −0.05, with z along the axis of Vzz. These counts move charge from anions to cations, so they compare only between sites with like neighbours, and to about 0.03 electron. A positive imbalance makes Vzz more positive, but uneven p orbitals, which aren't counted, often outweigh it.", "Vzz at other sites: Pd1 +1.03, Pd2 +2.19, Pd3 −1.11, Ag −1.39.", "At another element's site that isn't called unsure, a coarser mesh of k-points may change the gradient by up to a quarter, or by 0.04 × 10²¹ V/m² where it is small.", "The remaining notes are on the crystal's structure and ground state.", "The magnetic order is undecided, since the lowest states are too close to rank with confidence. DFT often gives a metal weak moments that the real one lacks, so this one's may not be real.", "The moments vanish in a run with spin–orbit coupling, so the magnetic order that is given may exist only without it."]}, "run_times": {"this_property": ["r²SCAN single point with electric field gradients, 2 runs (10 atoms, spin-polarised, 800 eV cutoff): 2.2 min (1,296 k-points) and 3.2 min (2,646 k-points) on 16 vCPUs (AMD EPYC).", "r²SCAN single point (10 atoms, 676 k-points, spin-polarised): 40 s on 16 vCPUs (AMD EPYC).", "Together these used 97 vCPU-minutes."]}}